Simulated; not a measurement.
{"formula": "NiAu2GeO4", "space_group": "P2/m", "property": "electric field gradients and quadrupole couplings", "method": {"name": "r²SCAN+U (U = 2.4 eV on Ni)", "program": "our DFT code", "known_error": "These runs use our DFT code's usual PAW data, as the ground state did."}, "notes": ["The gradients are for atoms at rest. Vzz is the tensor's principal value of largest size. A coupling is the size of eQVzz/h, for the isotope's tabulated quadrupole moment Q (Stone, IAEA, INDC(NDS)-0833, 2021). A site's number counts its element's sites in the structure's order.", "Spin–orbit coupling is left out, which can move the gradients at and beside Au. In our tests it moved some heavy elements' by next to nothing, and Bi's in Bi₂Se₃ by over half.", "The gradients are those of the magnetic state, whose order, uneven filling of the orbitals or slight distortion can give a site a gradient or an asymmetry that the structure's symmetry forbids. Where it makes a site's atoms differ, the largest is given. An NQR line leaves out the hyperfine field of that order, which would split it.", "The remaining notes are on the crystal's structure and ground state.", "The ground state's two gaps alone don't show whether spin–orbit coupling has inverted the bands.", "In our tests on oxides of divalent Mn or Ni, the gap in r²SCAN with a U was mostly too narrow, by up to 1.8 eV.", "r²SCAN+U can choose the wrong magnetic order, or give one to a crystal that really has none."], "caution": "Some of these results are doubtful; see the notes after them.", "structure": {"cell": {"a": 5.226, "b": 2.977, "c": 6.428, "beta": 107.55}, "sites": [["Ni", "1a", 0, 0, 0], ["Au", "1f", 0, 0.5, 0.5], ["Au", "1g", 0.5, 0, 0.5], ["Ge", "1e", 0.5, 0.5, 0], ["O", "2m", 0.4096, 0, 0.161], ["O", "2n", 0.1369, 0.5, 0.8411]], "relaxed_in": "r²SCAN+U (U = 2.4 eV on Ni)", "starting_structure": "a calculated one, made by putting other elements into a structure from the Materials Project or the Crystallography Open Database and relaxing it with the learned potential PET-OMat"}, "values": {"sites": {"Ni": {"Vzz_1e21_V_per_m2": 3.0, "asymmetry": 0.06, "isotope": "61Ni", "quadrupole_coupling_size_MHz": 11.8, "highest_NQR_line_MHz": 5.89}, "Au1": {"Vzz_1e21_V_per_m2": -16.9, "asymmetry": 0.51, "Vzz_axis": "towards a neighbouring O", "isotope": "197Au", "quadrupole_coupling_size_MHz": 223, "highest_NQR_line_MHz": 116}, "Au2": {"Vzz_1e21_V_per_m2": -16.5, "asymmetry": 0.27, "Vzz_axis": "towards a neighbouring O", "isotope": "197Au", "quadrupole_coupling_size_MHz": 219, "highest_NQR_line_MHz": 111}, "Ge": {"Vzz_1e21_V_per_m2": -8.97, "asymmetry": 0.65, "isotope": "73Ge", "quadrupole_coupling_size_MHz": 42.5, "highest_NQR_line_MHz": 6.84}, "O1": {"Vzz_1e21_V_per_m2": -6.93, "asymmetry": 0.23, "isotope": "17O", "quadrupole_coupling_size_MHz": 4.29, "highest_NQR_line_MHz": 1.27}, "O2": {"Vzz_1e21_V_per_m2": -7.71, "asymmetry": 0.93, "isotope": "17O", "quadrupole_coupling_size_MHz": 4.77, "highest_NQR_line_MHz": 1.28}}}, "ground_state": {"method": "r²SCAN+U", "program": "our DFT code", "energy_above_hull_meV_per_atom": 22, "magnetic_order": "antiferromagnetic"}, "notes_on_the_results": {"notes": ["By Löwdin's projections in our DFT code, Au1's d orbitals hold 9.59 electrons, and dxy + dx²−y² − (dxz + dyz)/2 − dz² is +0.31, with z along the axis of Vzz; Au2's d orbitals hold 9.61 electrons, and dxy + dx²−y² − (dxz + dyz)/2 − dz² is +0.29, with z along the axis of Vzz. These counts move charge from anions to cations, so they compare only between sites with like neighbours, and to about 0.03 electron. A positive imbalance makes Vzz more positive, but uneven p orbitals, which aren't counted, often outweigh it.", "The gradient at Au1 and Au2 is less sure than the known error says. Those of linear gold(I) were 11 to 38% too small, and those of square-planar gold(III) up to 1.9 mm/s off, most of all where the measured one is near zero.", "The gradient at Ni is less sure than the known error says. In our repeats of gradients over 0.3 × 10²¹ V/m² that passed our other checks, our DFT code's and VASP's sizes differed by over a quarter at 17 of 48 sites of Ni, against 4% of the sites of most other elements.", "Where the asymmetry is near 1, Vzz's sign and axis say little.", "The remaining notes are on the crystal's structure and ground state.", "The electrons with a U may settle in several states, and this is the lowest that a search found in this cell."]}, "run_times": {"this_property": ["Our DFT code, r²SCAN+U single point with electric field gradients (16 atoms, 462 k-points, spin-polarised): 69 s on 16 vCPUs (Intel Xeon).", "Our DFT code, r²SCAN+U single point (16 atoms, 462 k-points, spin-polarised): 38 s on 16 vCPUs (AMD EPYC).", "Together these used 29 vCPU-minutes."]}}